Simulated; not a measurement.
{"formula": "Ba5Ta4O15", "space_group": "P-3m1", "property": "point defect", "of": {"defect": "O vacancy", "site": ["O", "6i", 0.1633, 0.8367, 0.3859]}, "method": {"name": "r²SCAN supercell at one k-point, searched from several starting structures in PBEsol, corrected for its size, and set against HSE06's band edges", "program": "VASP 6.6.1, with our DFT code for the band edges and the permittivity, and pydefect 0.10.1 for the correction", "known_error": "Seven anion vacancies' levels were 0.6 eV from measured ones on average; formation energies were 0.5 eV off for Schottky and Frenkel pairs, nearly all in halides, and a like calculation of neutral oxygen vacancies was 0.8 eV off."}, "notes": ["In such a compound of Ta, HSE06's gap may be too wide as well as too narrow, and the levels' depths err with it. The edges' error also passes into the formation energies of charged states, and of those with a shallow or localised carrier.", "The remaining notes are on the crystal's structure and ground state.", "In a wide-gap oxide of Ti, V, Nb, Ta, Mo or W, the gap in r²SCAN is typically 0 to 15% below the measured edge of absorption, by our tests.", "With spin–orbit coupling a gap in r²SCAN is usually too narrow, so it needn't be nearer the real one than the gap without."], "caution": "Some of these results are doubtful; see the notes after them.", "structure": {"cell": {"a": 5.8, "c": 11.85}, "sites": [["Ba", "1a", 0, 0, 0], ["Ba", "2d", "1/3", "2/3", 0.2114], ["Ba", "2d", "1/3", "2/3", 0.5681], ["Ta", "2c", 0, 0, 0.3137], ["Ta", "2d", "1/3", "2/3", 0.8962], ["O", "3e", 0.5, 0, 0], ["O", "6i", 0.1633, 0.8367, 0.3859], ["O", "6i", 0.1689, 0.8311, 0.8093]], "relaxed_in": "r²SCAN", "starting_structure": "a measured one from the Crystallography Open Database"}, "values": {"host_band_gap_eV": 4.53, "stable_charges": [2, 1, 0], "further_charges_may_be_stable": true, "transition_levels": [{"charges": "+2/+1", "above_valence_band_eV": 3.64, "below_conduction_band_eV": 0.89}, {"charges": "+1/0", "above_valence_band_eV": null, "below_conduction_band_eV": null}], "formation_energy_with_fermi_level_at_valence_band_top_eV": {"+2": -6.53, "+1": -2.89, "0": null}, "formation_energy_with_fermi_level_in_mid_gap_eV": -2.0, "growth_for_these_energies": {"favours_the_defect": "most", "chemical_potentials_from_elements_at_0_K_eV": {"O": -5.06}, "in_equilibrium_with": ["elemental Ta", "solid Ba₄Ta₂O₉ from the Materials Project"]}, "opposite_growth": {"chemical_potentials_from_elements_at_0_K_eV": {"O": -1.1}, "in_equilibrium_with": ["O₂ gas at 1000 K and 1 bar"], "adds_to_formation_energy_eV": 3.96}, "unpaired_electrons": {"+2": 0, "+1": 1, "0": 0}, "capture_of_a_carrier": {"charge_before": 1, "captures": "hole", "zero_phonon_line_eV": 3.64, "relaxation_energy_eV": 1.27, "mean_phonon_energy_meV": 58, "huang_rhys_factor": 21.9, "classical_barrier_to_nonradiative_capture_eV": 1.11, "emission_peak_if_radiative_eV": 2.37, "emission_width_at_300_K_eV": 0.71}}, "ground_state": {"method": "r²SCAN", "program": "our DFT code", "energy_above_hull_meV_per_atom": 0, "magnetic_order": "none"}, "notes_on_the_results": {"notes": ["Charges from +2 to 0 were calculated, in a supercell of 72 atoms whose images lie 10.0 Å apart. There, at one mean-value k-point, away from Γ, VASP relaxed six defect structures with PBEsol, and then, with r²SCAN, the best at each charge that the defect held. A relaxation stops, often at its first step in the second functional, once it is predicted to gain under 4 meV more in the first or 8 meV in the second, and that gain is counted. One that runs out of steps may have up to 50 meV left. The size correction (after Kumagai and Oba) uses a static permittivity of 19 to 49 by axis. Of three sites it is on the one that is lowest at a charge of +2, by 1.05 and 1.41 eV in PBEsol. Its other charges were started only there, and on another site its levels may differ.", "Aligned by the mean electrostatic potential, HSE06's valence-band top lies 0.70 eV below r²SCAN's, and its conduction-band bottom 0.24 eV above r²SCAN's, whose gap is 3.58 eV with the supercell's settings. These values leave out spin–orbit coupling, which narrows the ground state's gap by 0.11 eV. Unless it is said below, a deep level stays put while those edges move, so its depth changes by that edge's shift.", "It isn't clear whether one of its orbitals shifts with a band edge from r²SCAN to HSE06, which leaves its donor level and its acceptor level unsettled.", "At a charge of +2, its nearest Ta (at first 1.85 Å away) moves about 0.3 Å outwards. At a charge of +1, with one unpaired electron and 57% of the atoms' spin on one Ta, its nearest Ta (at first 1.85 Å away) moves about 0.2 Å outwards. At a charge of 0, its nearest Ta (at first 1.85 Å away) moves about 0.15 Å outwards.", "At a charge of +1 the defect can capture a hole from the valence-band top, which frees 3.64 eV. The atoms then move, by 3.4 amu^½ Å in mass-weighted distance, and give 1.27 eV to phonons, so the emission peaks at 2.37 eV. Of that relaxation, 0.44 eV is the correction for the cell's size, mostly for the ions' polarisation beyond it. The motion and its forces are only those within the cell. By the forces that set off that motion, the phonons' mean energy is 58 meV, and so the Huang–Rhys factor is 22. That makes the band 0.64 eV wide at half its height in the cold, and 0.71 eV at 300 K. The two states' parabolas cross 1.1 eV up, which is the classical barrier to capture without light. Any error in HSE06's gap passes into these energies. Stiff modes rule the phonons' mean energy, so the Huang–Rhys factor is a lower bound. The hole is taken from its band's edge, though by this method it first traps itself in this crystal, by 0.68 eV, which would lower the zero-phonon line by as much. In our tests in GaN, this method's emission peaks were 0.15 to 0.9 eV too low.", "No run was made at a negative charge, since the search stops where PBEsol shows no level of the defect's own for more electrons, so such a state isn't ruled out.", "These numbers aren't settled, and are only for information. With the Fermi level at the valence-band top, the formation energy came out at 1.30 eV at a charge of 0. Counted from the valence-band top, the runs put the level (+1/0) at 4.19 eV.", "O₂ is taken as no richer than at 1000 K and 1 bar, and all else is at 0 K. With the Fermi level less than 3.27 eV above the valence-band top its energy is below zero, so it would form until it had pushed the Fermi level back."]}, "run_times": {"this_property": ["Our DFT code, HSE06 single point with band energies (24 atoms, 36 k-points, bands at 1 k-point): 71 s on 16 vCPUs (AMD EPYC).", "Our DFT code, r²SCAN single point with band energies (24 atoms, 75 k-points, bands at 4 k-points): 15 s on 4 vCPUs (AMD EPYC).", "Our DFT code, r²SCAN DFPT Γ-point phonons, permittivity and Born charges with their ground state (24 atoms, 36 k-points, further k-points of its own for the field's response): 56 s on 16 vCPUs (AMD EPYC).", "pydefect, finite-size charge corrections, 9 runs: 2 to 4 s each on 4 vCPUs, summing to 24 s.", "Its runs, timed or not, include those on the perfect crystal, and any on an element, but not those behind its hull of competing phases."]}}